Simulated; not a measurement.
{"subject": "A step of wet etching: the Si–N bond of SiF₃–NHSiH₃, attacked in water by OH⁻, with 3 further water molecules", "context": "The cluster is a free molecule that stands for one site of silicon nitride, with no lattice to hold it. The etchant is met in TMAH, KOH and ammonia baths. Clusters and etchants are crossed systematically, so this needn't be a workable etch, and one step's rate isn't a film's etch rate.", "cluster_smiles": "F[Si:1](F)(F)[NH:2][SiH3]", "etchant_smiles": "[OH-:3]", "numbered_atoms": "1 is the centre, 2 leaves it, and 3 or an atom like it attacks. Protons on N, O, S and halogens are free to move, so the names are of the starting forms.", "total_charge": -1, "method": {"search": "A learned potential (OrbMol-v2), with a correction for the solvent that we fitted to DFT, searched at random for the complexes, intermediates and saddles, with protons passing directly or by way of the other molecules. It kept only paths on which the named etchant breaks the named bond, though a water may bind the centre too, and which leave the cluster's other bonds whole. So an attack by another of the molecules, on another bond or on a capping group may be faster. Most of that search ran on a quicker network that we taught to copy the potential, which then refined the lowest. All structures are closed shells, so no path by way of radicals, or of the solid's own electrons and holes, was searched.", "structures_and_vibrations": "B3LYP-D4 in PySCF, in a C-PCM continuum of water with SMD's radii (but at least 2 Å for metals), then converged the lowest candidates, followed each saddle downhill to both its ends by relaxations in short steps, and gave the vibrations, by differences of its forces. Its basis is def2-SVP on H to F, and def2-TZVP on heavier atoms without the main groups' f functions, with diffuse functions on N, chalcogens and halogens. Every structure, vibration and energy here is from DFT or beyond. ", "energies": "Final energies are single points by PySCF, in the def2-TZVPD basis with density fitting, in SMD's continuum of water at 25 °C, with SMD18's radii for Br and I and at least 2 Å for each metal. Elements past Kr have def2's scalar-relativistic core potentials, and there is no other relativity, no spin–orbit coupling and no counterpoise correction. The second continuum is C-PCM, with 1.2 times the van der Waals radii (1.32 Å for H, and at least 2.4 Å for metals) and no surface tensions. The values in a vacuum are on the same structures. There most ions with two or more negative charges don't bind their last electrons, which only the basis holds in. CCSD(T) is a composite estimate of its basis limit in a vacuum, with ωB97M-V's solvation energy added: Hartree–Fock in quadruple zeta, MP2's correlation extrapolated from triple and quadruple zeta (both by PySCF), and Psi4's DLPNO-CCSD(T) less its local MP2 in triple zeta, with its normal cut-offs, but for a tight one on pairs and looser ones on triples. The bases are jun-cc-pV(n+d)Z for H, B to F and Al to Cl, cc-pwCVnZ for the d block, and aug-cc-pwCVnZ less its highest diffuse shell for the heavier p block, with core potentials from Cu on. The d block's outer cores and the heavier p block's d shells are correlated, and other cores are frozen. On 14 small reactions of ours, the local approximation was 0.014 eV (0.6% of their mean size) from canonical CCSD(T) on average, and at most 0.04 eV (3%), and bound every complex a little too weakly.", "charges_and_bond_orders": "Charges, Wiberg's bond orders (both in intrinsic atomic orbitals) and frontier levels are ωB97M-V's in SMD. Atoms are numbered by their lines in that point's own structure, and angles are in degrees.", "free_energies": "A free energy adds to each method's energy the zero-point and thermal terms of a rigid rotor and harmonic oscillator, with Grimme's free-rotor entropy for soft modes, at 1 mol/L. Each state is the lowest arrangement that was found for it, with no symmetry number or entropy of conformers, so values are for one bond. Changes of conformer and of hydrogen bonds, the moves of protons away from an intermediate's centre or within the reactants' and products' complexes, and a metal's uptake of water are all taken to be fast.", "barriers_and_rates": "The barrier is the largest rise in free energy along the path, from the separate reactants, their complex, or any intermediate that is reached before that rise's top. B3LYP-D4, with estimated thermal terms, judges which minima off the path are so reached. But where such a minimum seemed deep enough to raise the barrier, and its way in lay within about 30 kJ/mol of that top, ωB97M-V at 25 °C settles it for all methods. Every method's barrier is along the path that is lowest by ωB97M-V, which needn't be its own lowest. Rates are Eyring's, with no tunnelling or recrossing. The continuum is that of pure water at 25 °C at every temperature, which is a rough stand-in for a hot or concentrated bath, and its own entropy is counted in the energy. Bringing molecules together costs a gas's entropy here, so a barrier from the separate reactants probably grows too fast with temperature, by roughly 15 kJ/mol in 100 K, and these rates give no reliable activation energy."}, "known_errors": "These calculations missed their check against measurements, in every method. On 31 measured rates of molecules in water, ωB97M-V's barriers are 13 kJ/mol (17%) off on average, which is over a hundredfold in rate. It orders 49 of 53 clearly different pairs of molecules' rates rightly, but its differences are about as far off as the measured ones are large. Against 19 etch rates of Si, Ge and their compounds, each taken as one site's barrier, it's 27 kJ/mol (30%) off, and orders only 16 of 21 clear pairs rightly, so it doesn't predict selectivities. Its 22 activation energies are 30 kJ/mol (51%) too low on average. No molecule tested an oxidation, fluoride's attack on Si, or any bond of Si or Ge but Si–O, and nothing tested HfO₂, ZrO₂, a low-k film or any III–V compound but AlN. For Si–N bonds, ωB97M-V's barriers are 38 kJ/mol (40%) too low on average against six etch rates of silicon nitride, and they wrongly make it faster than silica in dilute HF. Water's own path also runs in such a bath, so a barrier above water's doesn't mean that this etchant slows the step. In our own tests, three new searches in place of the one, with an earlier and less thorough way of following them up, moved 102 barriers by 4 kJ/mol (6%) on average, 13 of them by over 10, and by at most 26. Converging and vibrating the structures again in a triple-zeta basis on every atom moved 21 smaller cases' barriers by 1.2 kJ/mol (1.4%) on average, and by at most 4. The forces leave out the grid's response. Adding it, on a finer grid, moved 34 structures' free energies by 0.3 kJ/mol on average (0.4% of a typical barrier), and by at most 3.", "separate_reactants": {"about": "The zero of every level is the cluster alone at 1 mol/L, and the etchant together with its waters at 1 mol/L, each in the continuum.", "cluster": {"centre": "Si2", "centre's_charge": 2.09, "centre's_neighbours": [{"atoms": "Si2–N5", "group": "NH(Si), which leaves", "length_ang": 1.665, "bond_order": 0.86, "charge": -1.22, "hydrogen_bonds_accepted": 0}, {"atoms": "Si2–F1", "group": "F", "length_ang": 1.595, "bond_order": 0.65, "charge": -0.57, "hydrogen_bonds_accepted": 0, "angle_from_the_leaving_atom": 115}, {"atoms": "Si2–F3", "group": "F", "length_ang": 1.59, "bond_order": 0.65, "charge": -0.57, "hydrogen_bonds_accepted": 0, "angle_from_the_leaving_atom": 111}, {"atoms": "Si2–F4", "group": "F", "length_ang": 1.592, "bond_order": 0.65, "charge": -0.57, "hydrogen_bonds_accepted": 0, "angle_from_the_leaving_atom": 113}], "highest_filled_eV": -10.574, "lowest_empty_eV": 0.729, "imaginary_modes_counted_as_real_per_cm": ["52i"]}, "etchant_with_its_waters": {"molecules": "OH⁻ + 3 H₂O", "highest_filled_eV": -9.85}}, "mechanism": "associative: the centre takes a new group, and the bond breaks afterwards", "lowest_path_found": [{"point": "the reactants' complex", "molecules": "Si₂H₃NF₃⁻ + 4 H₂O", "free_energy_at_25_C_kJ_per_mol": {"ωB97M-V": 6.5, "PBE0-D3(BJ)": 5.6, "r²SCAN-D4": 4.1, "LC-ωPBE-D3(BJ)": 13.2, "CCSD(T)": 5.2, "ωB97M-V in C-PCM": 3.9}, "energy_without_thermal_terms_by_ωB97M-V_kJ_per_mol": -59.8, "centre": "Si2", "centre's_charge": 1.98, "centre's_neighbours": [{"atoms": "Si2–N5", "group": "N(Si), which leaves", "length_ang": 1.62, "bond_order": 1.06, "charge": -1.4, "hydrogen_bonds_accepted": 2}, {"atoms": "Si2–F1", "group": "F", "length_ang": 1.615, "bond_order": 0.62, "charge": -0.59, "hydrogen_bonds_accepted": 0, "angle_from_the_leaving_atom": 117}, {"atoms": "Si2–F3", "group": "F", "length_ang": 1.617, "bond_order": 0.61, "charge": -0.58, "hydrogen_bonds_accepted": 0, "angle_from_the_leaving_atom": 115}, {"atoms": "Si2–F4", "group": "F", "length_ang": 1.614, "bond_order": 0.61, "charge": -0.59, "hydrogen_bonds_accepted": 0, "angle_from_the_leaving_atom": 116}]}, {"point": "saddle 1", "what": "Between the two ends of its descents, Si2–O8 forms and H16 moves from O8 to O10.", "unstable_mode_per_cm": "62i", "that_mode_mostly_changes": ["Si2–O8"], "free_energy_at_25_C_kJ_per_mol": {"ωB97M-V": 34.0, "PBE0-D3(BJ)": 36.1, "r²SCAN-D4": 29.0, "LC-ωPBE-D3(BJ)": 41.0, "CCSD(T)": 37.4, "ωB97M-V in C-PCM": 27.2}, "energy_without_thermal_terms_by_ωB97M-V_kJ_per_mol": -30.3, "centre": "Si2", "centre's_charge": 2.04, "centre's_neighbours": [{"atoms": "Si2–N5", "group": "NH(Si), which leaves", "length_ang": 1.66, "bond_order": 0.88, "charge": -1.24, "hydrogen_bonds_accepted": 0}, {"atoms": "Si2–F1", "group": "F", "length_ang": 1.611, "bond_order": 0.62, "charge": -0.59, "hydrogen_bonds_accepted": 0, "angle_from_the_leaving_atom": 107}, {"atoms": "Si2–F3", "group": "F", "length_ang": 1.599, "bond_order": 0.64, "charge": -0.57, "hydrogen_bonds_accepted": 0, "angle_from_the_leaving_atom": 119}, {"atoms": "Si2–F4", "group": "F", "length_ang": 1.597, "bond_order": 0.65, "charge": -0.57, "hydrogen_bonds_accepted": 0, "angle_from_the_leaving_atom": 117}, {"atoms": "Si2–O8", "group": "OH₂", "length_ang": 2.869, "bond_order": 0.07, "charge": -0.8, "hydrogen_bonds_accepted": 1, "angle_from_the_leaving_atom": 79}], "other_changing_bonds": [{"atoms": "O10–H16", "length_ang": 1.564, "bond_order": 0.19}]}, {"point": "intermediate 1", "what": "an adduct", "molecules": "Si₂H₅NOF₃⁻ + 3 H₂O", "free_energy_at_25_C_kJ_per_mol": {"ωB97M-V": -76.9, "PBE0-D3(BJ)": -68.1, "r²SCAN-D4": -72.9, "LC-ωPBE-D3(BJ)": -72.3, "CCSD(T)": -71.5, "ωB97M-V in C-PCM": -78.0}, "energy_without_thermal_terms_by_ωB97M-V_kJ_per_mol": -158.5, "centre": "Si2", "centre's_charge": 1.95, "centre's_neighbours": [{"atoms": "Si2–N5", "group": "NH(Si), which leaves", "length_ang": 1.735, "bond_order": 0.73, "charge": -1.19, "hydrogen_bonds_accepted": 1}, {"atoms": "Si2–F1", "group": "F", "length_ang": 1.711, "bond_order": 0.5, "charge": -0.66, "hydrogen_bonds_accepted": 0, "angle_from_the_leaving_atom": 92}, {"atoms": "Si2–F3", "group": "F", "length_ang": 1.736, "bond_order": 0.45, "charge": -0.62, "hydrogen_bonds_accepted": 1, "angle_from_the_leaving_atom": 89}, {"atoms": "Si2–F4", "group": "F", "length_ang": 1.645, "bond_order": 0.59, "charge": -0.61, "hydrogen_bonds_accepted": 0, "angle_from_the_leaving_atom": 120}, {"atoms": "Si2–O7", "group": "OH", "length_ang": 1.679, "bond_order": 0.69, "charge": -0.89, "hydrogen_bonds_accepted": 1, "angle_from_the_leaving_atom": 125}]}, {"point": "saddle 2", "what": "Between the two ends of its descents, H16 moves from O9 to N5.", "unstable_mode_per_cm": "848i", "that_mode_mostly_changes": ["O9–H16", "N5–H16"], "free_energy_at_25_C_kJ_per_mol": {"ωB97M-V": -12.5, "PBE0-D3(BJ)": -13.6, "r²SCAN-D4": -23.4, "LC-ωPBE-D3(BJ)": -14.2, "CCSD(T)": -5.1, "ωB97M-V in C-PCM": -16.8}, "energy_without_thermal_terms_by_ωB97M-V_kJ_per_mol": -79.5, "centre": "Si2", "centre's_charge": 1.98, "centre's_neighbours": [{"atoms": "Si2–N5", "group": "NH₂(Si), which leaves", "length_ang": 1.904, "bond_order": 0.51, "charge": -1.05, "hydrogen_bonds_accepted": 0}, {"atoms": "Si2–F1", "group": "F", "length_ang": 1.647, "bond_order": 0.58, "charge": -0.61, "hydrogen_bonds_accepted": 0, "angle_from_the_leaving_atom": 87}, {"atoms": "Si2–F3", "group": "F", "length_ang": 1.691, "bond_order": 0.53, "charge": -0.64, "hydrogen_bonds_accepted": 0, "angle_from_the_leaving_atom": 174}, {"atoms": "Si2–F4", "group": "F", "length_ang": 1.652, "bond_order": 0.57, "charge": -0.6, "hydrogen_bonds_accepted": 0, "angle_from_the_leaving_atom": 89}, {"atoms": "Si2–O7", "group": "OH", "length_ang": 1.645, "bond_order": 0.75, "charge": -0.94, "hydrogen_bonds_accepted": 0, "angle_from_the_leaving_atom": 95}], "other_changing_bonds": [{"atoms": "N5–H16", "length_ang": 1.227, "bond_order": 0.5}, {"atoms": "O9–H16", "length_ang": 1.3, "bond_order": 0.36}]}, {"point": "intermediate 2", "what": "an adduct", "molecules": "Si₂H₆NOF₃ + OH⁻ + 2 H₂O", "free_energy_at_25_C_kJ_per_mol": {"ωB97M-V": -18.7, "PBE0-D3(BJ)": -18.0, "r²SCAN-D4": -26.9, "LC-ωPBE-D3(BJ)": -18.1, "CCSD(T)": -11.1, "ωB97M-V in C-PCM": -23.7}, "energy_without_thermal_terms_by_ωB97M-V_kJ_per_mol": -94.5, "centre": "Si2", "centre's_charge": 1.99, "centre's_neighbours": [{"atoms": "Si2–N5", "group": "NH₂(Si), which leaves", "length_ang": 1.976, "bond_order": 0.43, "charge": -0.96, "hydrogen_bonds_accepted": 0}, {"atoms": "Si2–F1", "group": "F", "length_ang": 1.68, "bond_order": 0.54, "charge": -0.64, "hydrogen_bonds_accepted": 0, "angle_from_the_leaving_atom": 172}, {"atoms": "Si2–F3", "group": "F", "length_ang": 1.641, "bond_order": 0.58, "charge": -0.61, "hydrogen_bonds_accepted": 0, "angle_from_the_leaving_atom": 86}, {"atoms": "Si2–F4", "group": "F", "length_ang": 1.647, "bond_order": 0.57, "charge": -0.6, "hydrogen_bonds_accepted": 0, "angle_from_the_leaving_atom": 85}, {"atoms": "Si2–O7", "group": "OH", "length_ang": 1.619, "bond_order": 0.82, "charge": -0.98, "hydrogen_bonds_accepted": 0, "angle_from_the_leaving_atom": 94}]}, {"point": "saddle 3", "what": "Between the two ends of its descents, H15 moves from O7 to O8.", "unstable_mode_per_cm": "655i", "that_mode_mostly_changes": ["O8–H15", "O7–H15"], "free_energy_at_25_C_kJ_per_mol": {"ωB97M-V": -23.4, "PBE0-D3(BJ)": -22.9, "r²SCAN-D4": -32.6, "LC-ωPBE-D3(BJ)": -22.8, "CCSD(T)": -14.5, "ωB97M-V in C-PCM": -27.1}, "energy_without_thermal_terms_by_ωB97M-V_kJ_per_mol": -91.5, "note": "By ωB97M-V, with the thermal terms, it lies under a neighbouring minimum, and so is no barrier from that side.", "centre": "Si2", "centre's_charge": 1.97, "centre's_neighbours": [{"atoms": "Si2–N5", "group": "NH₂(Si), which leaves", "length_ang": 2.008, "bond_order": 0.4, "charge": -0.96, "hydrogen_bonds_accepted": 0}, {"atoms": "Si2–F1", "group": "F", "length_ang": 1.688, "bond_order": 0.54, "charge": -0.64, "hydrogen_bonds_accepted": 0, "angle_from_the_leaving_atom": 170}, {"atoms": "Si2–F3", "group": "F", "length_ang": 1.646, "bond_order": 0.57, "charge": -0.61, "hydrogen_bonds_accepted": 0, "angle_from_the_leaving_atom": 85}, {"atoms": "Si2–F4", "group": "F", "length_ang": 1.651, "bond_order": 0.56, "charge": -0.6, "hydrogen_bonds_accepted": 0, "angle_from_the_leaving_atom": 84}, {"atoms": "Si2–O7", "group": "OH", "length_ang": 1.601, "bond_order": 0.89, "charge": -1.03, "hydrogen_bonds_accepted": 0, "angle_from_the_leaving_atom": 94}], "other_changing_bonds": [{"atoms": "O7–H15", "length_ang": 1.166, "bond_order": 0.46}, {"atoms": "O8–H15", "length_ang": 1.256, "bond_order": 0.39}]}, {"point": "intermediate 3", "what": "an adduct", "molecules": "Si₂H₅NOF₃⁻ + 3 H₂O", "free_energy_at_25_C_kJ_per_mol": {"ωB97M-V": -43.1, "PBE0-D3(BJ)": -36.0, "r²SCAN-D4": -43.5, "LC-ωPBE-D3(BJ)": -41.4, "CCSD(T)": -37.2, "ωB97M-V in C-PCM": -40.3}, "energy_without_thermal_terms_by_ωB97M-V_kJ_per_mol": -113.3, "centre": "Si2", "centre's_charge": 1.96, "centre's_neighbours": [{"atoms": "Si2–N5", "group": "NH₂(Si), which leaves", "length_ang": 2.086, "bond_order": 0.35, "charge": -0.95, "hydrogen_bonds_accepted": 0}, {"atoms": "Si2–F1", "group": "F", "length_ang": 1.685, "bond_order": 0.54, "charge": -0.64, "hydrogen_bonds_accepted": 0, "angle_from_the_leaving_atom": 169}, {"atoms": "Si2–F3", "group": "F", "length_ang": 1.646, "bond_order": 0.57, "charge": -0.6, "hydrogen_bonds_accepted": 0, "angle_from_the_leaving_atom": 83}, {"atoms": "Si2–F4", "group": "F", "length_ang": 1.641, "bond_order": 0.58, "charge": -0.61, "hydrogen_bonds_accepted": 0, "angle_from_the_leaving_atom": 83}, {"atoms": "Si2–O7", "group": "O", "length_ang": 1.587, "bond_order": 0.92, "charge": -1.05, "hydrogen_bonds_accepted": 3, "angle_from_the_leaving_atom": 91}]}, {"point": "saddle 4", "what": "Between the two ends of its descents, Si2–N5 breaks.", "unstable_mode_per_cm": "173i", "that_mode_mostly_changes": ["Si2–N5"], "free_energy_at_25_C_kJ_per_mol": {"ωB97M-V": -42.7, "PBE0-D3(BJ)": -34.2, "r²SCAN-D4": -42.5, "LC-ωPBE-D3(BJ)": -37.7, "CCSD(T)": -37.2, "ωB97M-V in C-PCM": -41.4}, "energy_without_thermal_terms_by_ωB97M-V_kJ_per_mol": -111.6, "centre": "Si2", "centre's_charge": 1.98, "centre's_neighbours": [{"atoms": "Si2–N5", "group": "NH₂(Si), which leaves", "length_ang": 2.317, "bond_order": 0.25, "charge": -0.97, "hydrogen_bonds_accepted": 0}, {"atoms": "Si2–F1", "group": "F", "length_ang": 1.662, "bond_order": 0.56, "charge": -0.62, "hydrogen_bonds_accepted": 0, "angle_from_the_leaving_atom": 169}, {"atoms": "Si2–F3", "group": "F", "length_ang": 1.629, "bond_order": 0.59, "charge": -0.59, "hydrogen_bonds_accepted": 0, "angle_from_the_leaving_atom": 81}, {"atoms": "Si2–F4", "group": "F", "length_ang": 1.627, "bond_order": 0.6, "charge": -0.6, "hydrogen_bonds_accepted": 0, "angle_from_the_leaving_atom": 80}, {"atoms": "Si2–O7", "group": "O", "length_ang": 1.576, "bond_order": 0.96, "charge": -1.05, "hydrogen_bonds_accepted": 3, "angle_from_the_leaving_atom": 88}]}, {"point": "the products' complex", "molecules": "SiH₂O₂F₃⁻ + SiH₅N + 2 H₂O", "free_energy_at_25_C_kJ_per_mol": {"ωB97M-V": -95.4, "PBE0-D3(BJ)": -86.8, "r²SCAN-D4": -93.3, "LC-ωPBE-D3(BJ)": -90.7, "CCSD(T)": -91.3, "ωB97M-V in C-PCM": -100.4}, "energy_without_thermal_terms_by_ωB97M-V_kJ_per_mol": -174.7, "centre": "Si2", "centre's_charge": 2.0, "centre's_neighbours": [{"atoms": "Si2–N5", "group": "NH₂(Si), which leaves", "length_ang": 3.837, "bond_order": 0, "charge": -1.01, "hydrogen_bonds_accepted": 1}, {"atoms": "Si2–F1", "group": "F", "length_ang": 1.707, "bond_order": 0.49, "charge": -0.65, "hydrogen_bonds_accepted": 0}, {"atoms": "Si2–F3", "group": "F", "length_ang": 1.703, "bond_order": 0.5, "charge": -0.66, "hydrogen_bonds_accepted": 0}, {"atoms": "Si2–F4", "group": "F", "length_ang": 1.644, "bond_order": 0.59, "charge": -0.61, "hydrogen_bonds_accepted": 0}, {"atoms": "Si2–O7", "group": "OH", "length_ang": 1.672, "bond_order": 0.69, "charge": -0.91, "hydrogen_bonds_accepted": 1}, {"atoms": "Si2–O9", "group": "OH", "length_ang": 1.676, "bond_order": 0.68, "charge": -0.89, "hydrogen_bonds_accepted": 1}]}], "barrier": {"at_25_C_kJ_per_mol": {"ωB97M-V": 64.4, "PBE0-D3(BJ)": 54.5, "r²SCAN-D4": 49.5, "LC-ωPBE-D3(BJ)": 58.1, "CCSD(T)": 66.5, "ωB97M-V in C-PCM": 61.2}, "range_over_the_methods_kJ_per_mol": 17.0, "that_range_as_percent_of_ωB97M-V's_barrier": 26, "by_ωB97M-V_it_runs": "from intermediate 1 to saddle 2", "its_parts_by_ωB97M-V_kJ_per_mol": {"energy_in_a_vacuum": 100.4, "the_continuum": -21.5, "zero_point_energy": -14.8, "thermal_enthalpy": -1.3, "minus_T_times_entropy": 1.6}, "the_same_rise_by_the_structures'_B3LYP-D4_kJ_per_mol": 56.9}, "rates": [{"celsius": 25, "barrier_by_ωB97M-V_kJ_per_mol": 64.4, "log10_of_the_rate_per_second_with_1_mol_per_L_of_etchant": {"ωB97M-V": 1.5, "PBE0-D3(BJ)": 3.2, "r²SCAN-D4": 4.1, "LC-ωPBE-D3(BJ)": 2.6, "CCSD(T)": 1.1, "ωB97M-V in C-PCM": 2.1}}, {"celsius": 80, "barrier_by_ωB97M-V_kJ_per_mol": 64.9, "log10_of_the_rate_per_second_with_1_mol_per_L_of_etchant": {"ωB97M-V": 3.3, "PBE0-D3(BJ)": 4.7, "r²SCAN-D4": 5.5, "LC-ωPBE-D3(BJ)": 4.2, "CCSD(T)": 3.0, "ωB97M-V in C-PCM": 3.8}}], "another_path": {"mechanism": "associative: the centre takes a new group, and the bond breaks afterwards", "points": ["the reactants' complex", "saddle 1", "intermediate 1", {"point": "saddle 5", "what": "Between the two ends of its descents, H18 moves from O9 to O10 and H21 moves from O10 to N5.", "unstable_mode_per_cm": "850i", "that_mode_mostly_changes": ["O10–H21", "N5–H21"], "free_energy_at_25_C_kJ_per_mol": {"ωB97M-V": -8.9, "PBE0-D3(BJ)": -11.7, "r²SCAN-D4": -19.8, "LC-ωPBE-D3(BJ)": -9.9, "CCSD(T)": -3.6, "ωB97M-V in C-PCM": -15.8}, "energy_without_thermal_terms_by_ωB97M-V_kJ_per_mol": -78.8, "centre": "Si2", "centre's_charge": 1.98, "centre's_neighbours": [{"atoms": "Si2–N5", "group": "NH₂(Si), which leaves", "length_ang": 1.912, "bond_order": 0.51, "charge": -1.05, "hydrogen_bonds_accepted": 0}, {"atoms": "Si2–F1", "group": "F", "length_ang": 1.687, "bond_order": 0.54, "charge": -0.64, "hydrogen_bonds_accepted": 0, "angle_from_the_leaving_atom": 175}, {"atoms": "Si2–F3", "group": "F", "length_ang": 1.649, "bond_order": 0.57, "charge": -0.6, "hydrogen_bonds_accepted": 0, "angle_from_the_leaving_atom": 88}, {"atoms": "Si2–F4", "group": "F", "length_ang": 1.645, "bond_order": 0.58, "charge": -0.6, "hydrogen_bonds_accepted": 0, "angle_from_the_leaving_atom": 88}, {"atoms": "Si2–O9", "group": "OH", "length_ang": 1.652, "bond_order": 0.74, "charge": -0.92, "hydrogen_bonds_accepted": 1, "angle_from_the_leaving_atom": 94}], "other_changing_bonds": [{"atoms": "N5–H21", "length_ang": 1.222, "bond_order": 0.5}, {"atoms": "O10–H21", "length_ang": 1.3, "bond_order": 0.35}]}, "intermediate 3", "saddle 4", "the products' complex"], "barrier_at_25_C_kJ_per_mol": {"ωB97M-V": 68.0, "PBE0-D3(BJ)": 56.5, "r²SCAN-D4": 53.1, "LC-ωPBE-D3(BJ)": 62.4, "CCSD(T)": 67.9, "ωB97M-V in C-PCM": 62.2}}, "net_reaction": {"about": "That bond's reaction with the neutral reagent, between separate molecules in the continuum with no explicit water, each at 1 mol/L but for water, which is pure. Against eight measured equilibria, ωB97M-V's net reactions are 28 kJ/mol (109%) too favourable for the four in which HF replaces a borate's OH, and 6 (47%) off on average for the rest.", "smiles": "F[Si](F)(F)N[SiH3] + O >> N[SiH3] + O[Si](F)(F)F", "free_energy_at_25_C_kJ_per_mol": {"ωB97M-V": -30.4, "PBE0-D3(BJ)": -28.5, "r²SCAN-D4": -34.3, "LC-ωPBE-D3(BJ)": -26.5, "CCSD(T)": -30.7, "ωB97M-V in C-PCM": -35.9}, "energy_without_thermal_terms_by_ωB97M-V_kJ_per_mol": -14.7}, "other_saddles_or_held_points": {"about": "These are the structures' own B3LYP-D4 energies, with no thermal terms, above the reactants' complex. None is on the paths above.", "list": [{"between": ["the products' complex", "an adduct"], "is_a_saddle": true, "energy_kJ_per_mol": -62.2, "changing_bonds_ang": ["Si–N 2.82"]}, {"between": ["intermediate 1", "an adduct"], "is_a_saddle": true, "energy_kJ_per_mol": -27.8, "changing_bonds_ang": ["Si–O 2.47"]}, {"between": ["an adduct", "an adduct"], "is_a_saddle": true, "energy_kJ_per_mol": -14.8, "changing_bonds_ang": ["O–H 1.44", "O–H 1.11", "O–H 1.06", "O–H 1.35"]}, {"between": ["an adduct", "an adduct"], "is_a_saddle": true, "energy_kJ_per_mol": -13.4, "changing_bonds_ang": ["N–H 1.27", "O–H 1.25", "O–H 1.52", "O–H 1.03"]}, {"between": ["an adduct", "an adduct"], "is_a_saddle": true, "energy_kJ_per_mol": -6.1, "changing_bonds_ang": ["N–H 1.26", "O–H 1.26"]}, {"between": ["intermediate 1", "an adduct"], "is_a_saddle": true, "energy_kJ_per_mol": 2.2, "changing_bonds_ang": ["O–H 1.06", "O–H 1.45", "O–H 1.12", "O–H 1.34"]}, {"between": ["the reactants' complex", "an adduct"], "is_a_saddle": true, "energy_kJ_per_mol": 31.6, "changing_bonds_ang": ["Si–O 2.83"]}]}, "starts_in_the_search": 8445, "series": ["Si–NHSiH₃, with NH₂ or F on the centre, in which what changes is the number of F groups on the centre", "Si–NHSiH₃, with OH or F on the centre, in which what changes is the number of F groups on the centre", "SiF–NHSiH₃, with F or NHSiH₃ on the centre, in which what changes is the number of NHSiH₃ groups on the centre", "SiF₃ bound to N, in which what changes is the group that leaves", "SiF₃ bound to SiH₃ through a bridge, in which what changes is the bridge", "SiF₃–NHSiH₃ with each etchant"], "structures_ang": {"the separate cluster": ["F -2.493 -0.786 0.443", "Si -0.960 -1.150 0.191", "F -0.866 -1.523 -1.352", "F -0.737 -2.488 1.025", "N 0.131 0.044 0.590", "Si 0.981 1.204 -0.412", "H 0.312 0.137 1.595", "H 0.671 2.580 0.040", "H 0.517 0.998 -1.800", "H 2.444 0.985 -0.320"], "the reactants' complex": ["F 2.384 2.420 -0.097", "Si 1.039 1.536 0.030", "F 0.088 2.192 -1.102", "F 0.365 2.113 1.378", "N 1.194 -0.075 -0.041", "Si 2.511 -1.133 -0.178", "O -0.868 -1.139 -1.598", "O -2.795 0.426 1.582", "O -0.521 -1.193 1.881", "O -2.662 0.888 -1.200", "H -0.540 -1.190 -2.508", "H 3.820 -0.448 -0.394", "H 2.336 -2.081 -1.317", "H 2.677 -1.984 1.037", "H -0.107 -0.765 -1.069", "H -2.781 0.618 0.618", "H -2.004 -0.142 1.724", "H 0.110 -0.792 1.221", "H -0.093 -1.069 2.741", "H -2.106 1.676 -1.301", "H -2.048 0.140 -1.409"], "saddle 1": ["F 0.449 3.297 1.519", "Si -0.210 2.239 0.498", "F 0.396 2.728 -0.898", "F -1.754 2.643 0.486", "N 0.160 0.719 1.053", "Si 1.375 0.246 2.202", "O 0.746 -2.678 -0.849", "O -1.398 0.593 -1.529", "O 1.012 -0.433 -2.533", "O -1.286 -1.397 0.071", "H -0.425 -0.097 0.707", "H 1.654 -1.193 1.992", "H 0.938 0.442 3.609", "H 2.613 1.038 1.997", "H 0.445 -3.444 -1.358", "H -1.527 -0.225 -0.935", "H -2.259 0.790 -1.923", "H 0.163 0.002 -2.300", "H 1.000 -1.253 -1.988", "H -1.989 -1.752 0.632", "H -0.101 -2.265 -0.452"], "intermediate 1": ["F 2.816 0.503 1.181", "Si 1.628 0.652 -0.042", "F 0.459 0.815 -1.315", "F 2.536 1.805 -0.786", "N 0.417 1.115 1.109", "Si -1.082 1.925 0.769", "O 1.899 -0.923 -0.559", "O -1.603 -0.689 -2.318", "O -0.300 -2.624 -0.732", "O -0.769 -1.593 1.846", "H -0.362 -0.718 1.684", "H -0.921 3.133 -0.082", "H -1.643 2.355 2.076", "H -2.068 1.034 0.112", "H -2.410 -0.347 -1.906", "H -0.893 -0.096 -1.993", "H 0.768 1.254 2.057", "H -0.892 -2.088 -1.304", "H 0.529 -2.094 -0.723", "H 2.583 -1.379 -0.046", "H -0.691 -2.040 0.973"], "saddle 2": ["F 1.538 -1.505 1.419", "Si 1.225 -1.420 -0.195", "F 2.823 -1.883 -0.497", "F 0.717 -2.797 -0.953", "N -0.585 -1.050 0.267", "Si -1.855 -1.241 -0.959", "O 1.436 -0.038 -1.061", "O 1.825 1.962 1.922", "O -0.664 1.270 1.262", "O -0.394 2.014 -1.214", "H -0.820 -1.660 1.059", "H -2.984 -0.341 -0.624", "H -2.341 -2.640 -0.975", "H -1.308 -0.875 -2.283", "H 0.734 0.653 -1.130", "H -0.650 0.064 0.778", "H 2.327 1.646 1.156", "H 0.878 1.711 1.719", "H -1.436 1.393 1.832", "H 0.124 2.829 -1.291", "H -0.589 1.908 -0.232"], "intermediate 2": ["F -1.602 1.931 2.481", "Si -0.687 0.947 1.473", "F 0.639 1.877 1.741", "F -0.928 -0.319 2.499", "N 0.535 -0.278 0.518", "Si 1.745 -1.199 1.473", "O -1.623 1.195 0.176", "O -1.077 0.386 -2.151", "O 1.384 1.197 -1.906", "O -1.082 -2.042 -1.238", "H 1.000 0.270 -0.232", "H 2.901 -1.486 0.595", "H 2.170 -0.389 2.631", "H 1.102 -2.455 1.908", "H -1.403 0.858 -0.789", "H -1.176 -1.140 -1.692", "H -1.692 0.731 -2.812", "H 0.420 0.954 -2.106", "H 1.374 2.148 -1.725", "H -1.949 -2.221 -0.846", "H -0.049 -0.965 0.001"], "saddle 3": ["F -1.608 1.935 2.513", "Si -0.713 0.954 1.471", "F 0.621 1.883 1.731", "F -0.931 -0.317 2.501", "N 0.550 -0.288 0.525", "Si 1.749 -1.195 1.499", "O -1.631 1.175 0.177", "O -1.139 0.455 -2.082", "O 1.408 1.168 -1.953", "O -1.068 -2.066 -1.295", "H 1.016 0.261 -0.219", "H 2.918 -1.499 0.642", "H 2.168 -0.372 2.651", "H 1.106 -2.447 1.948", "H -1.403 0.835 -0.915", "H -1.194 -1.157 -1.699", "H -1.785 0.834 -2.694", "H 0.437 0.974 -2.114", "H 1.452 2.123 -1.799", "H -1.923 -2.283 -0.894", "H -0.029 -0.973 0.006"], "intermediate 3": ["F -2.286 -1.472 1.092", "Si -1.502 -0.200 0.313", "F -1.940 -0.804 -1.154", "F -2.562 0.877 0.954", "N -0.893 1.442 -0.821", "Si 0.144 1.103 -2.243", "O -0.038 -0.384 0.899", "O 0.290 -1.397 3.334", "O 1.513 -2.342 -0.073", "O 1.916 1.371 0.687", "H -1.736 1.947 -1.118", "H 0.957 -0.100 -1.987", "H 1.018 2.270 -2.500", "H -0.765 0.888 -3.388", "H 1.187 0.687 0.778", "H 0.131 -1.040 2.412", "H -0.324 -2.141 3.417", "H 0.923 -1.615 0.270", "H 1.738 -2.062 -0.972", "H -0.417 2.071 -0.166", "H 2.648 0.899 0.264"], "saddle 4": ["F -2.397 -1.455 1.183", "Si -1.584 -0.244 0.386", "F -2.003 -0.794 -1.089", "F -2.585 0.922 0.918", "N -0.852 1.534 -0.907", "Si 0.164 1.106 -2.289", "O -0.114 -0.384 0.936", "O 0.320 -1.472 3.339", "O 1.529 -2.289 -0.035", "O 1.850 1.387 0.741", "H -1.693 2.042 -1.193", "H 0.968 -0.092 -1.973", "H 1.076 2.218 -2.654", "H -0.745 0.822 -3.422", "H 1.118 0.709 0.818", "H 0.126 -1.089 2.438", "H -0.063 -2.360 3.315", "H 0.909 -1.586 0.298", "H 1.751 -2.006 -0.934", "H -0.367 2.128 -0.230", "H 2.592 0.903 0.352"], "the products' complex": ["F 1.554 -1.346 -1.160", "Si 1.551 -1.619 0.525", "F 1.565 -1.912 2.203", "F 2.731 -2.748 0.328", "N 0.087 1.603 -0.957", "Si -0.560 0.757 -2.333", "O 1.999 -0.024 0.747", "O -1.811 1.801 1.090", "O -0.046 -2.128 0.478", "O -1.887 -0.795 2.132", "H 2.081 0.234 1.677", "H 0.427 0.407 -3.388", "H -1.580 1.648 -2.943", "H -1.217 -0.488 -1.868", "H -1.240 -1.284 1.581", "H -1.861 0.124 1.781", "H 0.835 1.123 -0.440", "H -0.437 -2.098 -0.407", "H -1.134 1.764 0.356", "H 0.385 2.563 -1.141", "H -1.441 2.418 1.739"], "saddle 5": ["F 1.364 -2.836 -1.095", "Si 1.013 -1.186 -1.081", "F 1.952 -1.021 0.264", "F 1.709 -1.052 -2.566", "N 0.779 0.711 -1.076", "Si 1.896 1.757 -0.185", "O -1.248 -2.358 1.759", "O -1.840 0.326 2.335", "O -0.603 -1.491 -0.915", "O -1.579 0.864 -0.230", "H 0.717 1.031 -2.050", "H 3.311 1.431 -0.478", "H 1.623 1.624 1.261", "H 1.632 3.155 -0.607", "H -1.481 -1.445 2.046", "H -2.758 0.459 2.612", "H -1.812 0.603 1.369", "H -1.166 -0.683 -0.749", "H -1.019 -2.239 0.816", "H -2.139 1.441 -0.769", "H -0.353 0.909 -0.661"]}, "run_times": ["search by a learned potential (OrbMol-v2) plus a model of solvation, 2 runs (11 to 21 atoms): 298 to 1,212 s each on 16 vCPUs (AMD EPYC).", "convergence of saddles, with the descents to their ends, by B3LYP-D4 in C-PCM water, in PySCF, 12 runs (21 atoms): 191 to 561 s each on 8 vCPUs (AMD EPYC, Intel Xeon).", "relaxation of the lowest candidates by B3LYP-D4 in C-PCM water, in PySCF, 5 runs (21 atoms): 194 to 502 s each on 8 vCPUs (AMD EPYC, Intel Xeon).", "vibrations by B3LYP-D4 in C-PCM water, in PySCF, 10 runs (21 atoms): 382 to 640 s each on 16 vCPUs (AMD EPYC).", "search by a learned potential (OrbMol-v2) plus a model of solvation, 4 runs (3 to 10 atoms): 10 to 213 s each on 4 vCPUs (AMD EPYC).", "relaxation of the lowest candidates by B3LYP-D4 in C-PCM water, in PySCF, 5 runs (3 to 11 atoms): 16 to 163 s each on 4 vCPUs (AMD EPYC).", "vibrations by B3LYP-D4 in C-PCM water, in PySCF, 5 runs (3 to 11 atoms): 7 to 110 s each on 4 vCPUs (AMD EPYC).", "def2-TZVPD single points in PySCF, in four functionals in SMD water, and in ωB97M-V also in C-PCM and a vacuum, 15 runs (3 to 21 atoms): 18 to 616 s each on 4 vCPUs (AMD EPYC)."]}